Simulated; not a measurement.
{"formula": "Ca4Cu3Am2O8Cl4", "space_group": "I4/mmm", "property": "relaxed structure and formation energy", "method": {"name": "r²SCAN+U+rVV10 (U = 3 eV on Cu)", "program": "dft", "known_error": "On oxides, oxysalts and halides of mono- and divalent Cu in our tests, each left out of the fit of its elements' energies, it missed measured formation enthalpies by 0.02 eV per atom on average."}, "notes": ["DFT took every step of the relaxation. No distortion of lower symmetry was looked for, except any that an order of spins or orbitals brings, so the crystal may be unstable against one.", "The values with spin–orbit coupling rest on a further run, with no atom moved and the spins started along c. All the others leave it out. With Pa to Cm we haven't tested the coupling's effect on the formation energy against measurement, and it can differ much between functionals and between programs.", "The hull is built from a list of measured and predicted phases of these elements, in the same method. Most of those were relaxed by a learned potential and then loosely by DFT, which in a few left the potential's cell as it was.", "The energies of the metals with a U, and of O₂, F₂ and Cl₂, each have a shift that is fitted to measured formation enthalpies.", "The density takes Am's mass number as 243.", "The states at the Fermi level are averaged over about 0.1 eV.", "A label such as Ca1 counts that element's sites, in the structure's order.", "Our list of phases has no other structure of this formula, so none was compared.", "Nearly all the compounds of Am from which the hull is built are copies of like elements' compounds, so a missing competing phase is likelier than usual.", "A partly filled 5f shell has several states in r²SCAN, and a calculation can end in one that is up to 0.1 eV per atom above the lowest, with another gap and another ranking of the magnetic orders. In our tests against measurement, r²SCAN bound trivalent americium too weakly, by about 0.8 eV for each Am atom, and tetravalent by 0.4. So it can make americium divalent where it really isn't.", "The moments on americium are the spins alone, without the orbital moment. In trivalent americium, the usual kind, the orbital moment cancels the spin, so americium may really have no moment.", "Americium has no stable isotope, so this crystal is radioactive.", "r²SCAN puts the filled 5f levels of americium too high and the empty ones too low, which can close a gap.", "r²SCAN+U+rVV10 can choose the wrong magnetic order, or give one to a crystal that really has none."], "caution": "Some of these results are doubtful; see the notes after them.", "values": {"formation_energy_eV_per_atom": -2.475, "energy_above_hull_meV_per_atom": 36, "band_gap_eV": 0.0, "states_at_fermi_level_per_eV_per_atom": 0.21, "unenhanced_sommerfeld_coefficient_mJ_per_K2_per_mol_of_atoms": 0.51, "density_g_per_cm3": 5.9, "volume_Å3_per_atom": 14.83, "magnetic_order": "antiferromagnetic", "kind_of_order_is_decided_in_this_method": true, "net_moment_μB_per_formula_unit": 0.0, "formation_energy_with_spin_orbit_eV_per_atom": -2.493, "band_gap_with_spin_orbit_eV": 0.0, "states_at_fermi_level_with_spin_orbit_per_eV_per_atom": 0.23, "dimensions_of_bonding": 3, "is_polar": false, "nearest_neighbours_Å": {"Cu–O": 1.94, "Am–O": 2.31, "Ca–O": 2.47, "Cu–Cl": 2.71}, "neighbours": {"Ca1": "4 O at 2.47 Å and 5 Cl (4 at 2.98 and 1 at 3.12 Å)", "Ca2": "4 O at 2.48 Å, 5 Cl (4 at 2.98 and 1 at 3.13 Å) and 1 Ca at 3.09 Å", "Cu1": "4 O at 1.94 Å and 2 Cl at 2.71 Å [CuO₄Cl₂ octahedron, uneven bonds]", "Cu2": "4 O at 1.94 Å and 1 Cl at 2.71 Å [CuO₄Cl square pyramid]", "Am": "8 O (4 at 2.31 and 4 at 2.60 Å) [AmO₈ cube]", "O1": "2 Cu at 1.94 Å (180° apart) and 4 Ca at 2.48 Å", "O2": "4 Am at 2.31 Å", "O3": "2 Cu at 1.94 Å (178° apart), 2 Ca at 2.47 Å and 2 Am at 2.60 Å", "Cl1 and Cl2": "1 Cu at 2.71 Å and 5 Ca at 2.98 to 3.13 Å"}, "shortest_distances_of_other_pairs_Å": {"Ca–Cu": 3.15, "Cu–Am": 3.23, "Ca–Am": 3.27, "Am–Am": 3.72, "Cu–Cu": 3.88}, "lowest_mixture_of_other_formulas": [{"formula": "Ca2CuO2Cl2", "space_group": "I4/mmm", "share_of_atoms": 0.667, "formation_energy_eV_per_atom": -2.389, "structure_is_from": "the Materials Project"}, {"formula": "AmO2", "space_group": "Fm-3m", "share_of_atoms": 0.286, "formation_energy_eV_per_atom": -3.217}, {"formula": "Cu", "share_of_atoms": 0.048}], "energy_above_that_mixture_meV_per_atom": 36}, "structure": {"cell": {"a": 3.878, "c": 41.416}, "sites": [["Ca", "4e", 0, 0, 0.1408], ["Ca", "4e", 0, 0, 0.4627], ["Cu", "2a", 0, 0, 0], ["Cu", "4e", 0, 0, 0.3216], ["Am", "4e", 0, 0, 0.2197], ["O", "4c", 0, 0.5, 0], ["O", "4d", 0, 0.5, 0.25], ["O", "8g", 0, 0.5, 0.1778], ["Cl", "4e", 0, 0, 0.0654], ["Cl", "4e", 0, 0, 0.3871]], "relaxed_in": "r²SCAN+U+rVV10 (U = 3 eV on Cu)", "before_relaxation": {"source": "a guess, made by putting other elements into another crystal's structure, with its cell estimated from like compounds, by learned potentials and a fit to DFT's volumes", "space_group": "I4/mmm", "cell": {"a": 3.882, "c": 42.906}, "sites": [["Ca", "4e", 0, 0, 0.1438], ["Ca", "4e", 0, 0, 0.4632], ["Cu", "2a", 0, 0, 0], ["Cu", "4e", 0, 0, 0.3201], ["Am", "4e", 0, 0, 0.2219], ["O", "4c", 0, 0.5, 0], ["O", "4d", 0, 0.5, 0.25], ["O", "8g", 0, 0.5, 0.179], ["Cl", "4e", 0, 0, 0.0645], ["Cl", "4e", 0, 0, 0.3847]]}}, "notes_on_the_results": {"notes": ["Through its 4 O and 5 Cl, Ca1 shares faces with 4 Ca, 4 Cu and 1 Am, edges with 4 Ca, and corners with 4 Ca, 1 Cu and 4 Am. Through its 4 O and 5 Cl, Ca2 shares faces with 5 Ca and 4 Cu, edges with 4 Ca, and corners with 8 Ca and 1 Cu. Through its 4 O and 2 Cl, Cu1 shares faces with 8 Ca, and corners with 2 Ca and 4 Cu (Cu–O–Cu 180°). Through its 4 O and 1 Cl, Cu2 shares faces with 4 Ca, edges with 4 Am, and corners with 1 Ca and 4 Cu (Cu–O–Cu 178°). Through its 8 O, Am shares a face with 1 Ca, edges with 4 Cu and 8 Am, and corners with 4 Ca.", "The crystal's strongest bonds, judged by their lengths, formed layers before its relaxation, and now form a three-dimensional network. A bond that joins them, Ca–Cl, has shortened from 3.40 to 3.12 Å.", "The formation energy is relative to fcc Ca, Cu's fitted energy, double hcp Am (antiferromagnetic in r²SCAN+rVV10, unlike the real metal), O₂'s fitted energy and Cl₂'s fitted energy.", "The relaxed crystal is itself among the listed phases, one built by analogy with a form of Ca₄Sm₂Cu₃O₈Cl₄.", "The lowest calculated mixture of competing phases rests on the fitted energy of Cu, with which that metal's compounds are usually off by 0.1 eV for each of its atoms, and seldom by over 0.3. Alloys and other metal-rich compounds of Cu are left out in r²SCAN+U+rVV10, and one of them might lower the mixture.", "Occupations of the d shells' natural orbitals, out of 1 for each spin, with U = 3 eV on Cu: Cu1, majority 1.00 × 3, 0.98, 0.97 and minority 1.00 × 3, 0.98, 0.42; Cu2, majority 1.00 × 3, 0.97, 0.96 and minority 1.00 × 2, 0.99, 0.97, 0.53.", "The electrons with a U may settle in several states, and this is the lowest that a search found in this cell.", "The crystal comes out as a metal with its U, which suits insulators: a U favours moments, and an order of charges or orbitals that would open a gap can be missed."]}, "run_times": {"relaxation_and_ground_state": ["r²SCAN+U+rVV10 single point, 2 runs (21 atoms, 49 k-points, spin-polarised): 1.8 to 3.2 min each on 4 vCPUs (Intel Xeon).", "r²SCAN+U+rVV10 single point, 24 runs (spin-polarised): from 33 s (21 atoms, 81 k-points, light settings) to 12 min (42 atoms, 200 k-points) on 16 vCPUs (Intel Xeon), summing to 58 min.", "r²SCAN+U+rVV10 search for the lowest filling of the orbitals (21 atoms, 25 k-points, spin-polarised, light settings): 22 min on 4 vCPUs (Intel Xeon).", "r²SCAN+U+rVV10 search for the lowest filling of the orbitals (42 atoms, 9 k-points, spin-polarised, light settings): 98 s on 16 vCPUs (Intel Xeon).", "r²SCAN+U+rVV10 relaxation, 3 runs (spin-polarised): from 7.3 min (21 atoms, 121 k-points, 12 steps) to 23 min (42 atoms, 77 k-points, 8 steps) on 16 vCPUs (Intel Xeon), summing to 53 min.", "r²SCAN+U+rVV10 single point with band energies (42 atoms, 200 k-points, bands at 117 k-points, spin-polarised): 14 min on 16 vCPUs (Intel Xeon).", "r²SCAN+U+rVV10 single point with density of states (42 atoms, 72 k-points, 576-point k-mesh for the density of states, spin-polarised): 3.5 min on 16 vCPUs (AMD EPYC).", "r²SCAN+U+rVV10+SOC single point with density of states (42 atoms, 72 k-points, 576-point k-mesh for the density of states): 95 min on 16 vCPUs (Intel Xeon).", "Together these used 62 vCPU-hours."]}}